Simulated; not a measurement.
{"formula": "Sr3Zn4Ge4", "space_group": "Immm", "property": "surface energy and work function", "of": {"face": "(0 1 0)", "termination": "Sr3Zn4Ge4, with Sr3Zn4Ge4 at 2.25 Å beneath it as cut"}, "method": {"name": "r²SCAN on a slab", "program": "dft", "known_error": "In our r²SCAN tests, work functions were 0.2 eV too low on average and up to 0.7 (37 faces of 16 crystals), and five elements' mean surface energies within 21% of measurement; compounds' are untested."}, "notes": ["The surface stress is rough: in our test on one face of a metal, it went from 0.8 to 1.9 N/m with the mesh and the thickness.", "The slab is bare and stoichiometric. A learned potential (PET-OMat) chose its cut and starting positions, from which r²SCAN relaxed it. A reconstruction may have been missed, and no other thickness was tried."], "structure": {"cell": {"a": 4.319, "b": 4.499, "c": 25.321}, "sites": [["Sr", "2a", 0, 0, 0], ["Sr", "4j", 0.5, 0, 0.1497], ["Zn", "4i", 0, 0, 0.2506], ["Zn", "4j", 0.5, 0, 0.4042], ["Ge", "4i", 0, 0, 0.4501], ["Ge", "4j", 0.5, 0, 0.306]], "relaxed_in": "r²SCAN", "starting_structure": "a calculated one from the Alexandria database", "slab": {"atoms": 55, "thickness_A": 11.2, "surface_cell": {"a": 4.32, "b": 25.32, "gamma": 90.0}}}, "values": {"surface_energy_J_per_m2": 0.94, "work_function_eV": 3.67, "tensile_surface_stress_averaged_over_directions_N_per_m": 0.3, "outer_atoms_move_out_from_slab_middle_A": {"Sr": -0.1, "Zn": {"least": -0.2, "greatest": 0.15}, "Ge": {"least": -0.03, "greatest": 0.1}}}, "ground_state": {"method": "r²SCAN", "program": "dft", "energy_above_hull_meV_per_atom": 6, "magnetic_order": "none"}, "notes_on_the_results": {"notes": ["The cut breaks 18.3 Sr–Ge (3.31 to 3.38 Å), 14.6 Sr–Zn (3.31 to 3.40 Å) and 3.7 Zn–Ge (2.67 Å) bonds per nm², besides 3.7 Zn–Zn (3.12 Å) contacts, for the two new faces together."]}, "run_times": {"this_property": ["The learned potential PET-OMat, first guess at the structure, which DFT may not use (11 atoms): 7 s on 4 vCPUs (AMD EPYC).", "The learned potential PET-OMat, screening and relaxations of candidate slabs, 3 runs (at most 112 atoms): from 40 s (1 face) to 4.9 min (14 faces) on 16 vCPUs, summing to 6.3 min.", "r²SCAN relaxation in a fixed cell, 3 runs (18 k-points, cell with vacuum): from 68 s (55 atoms, 6 steps) to 92 s (44 atoms, 6 steps) on 16 vCPUs, summing to 4.0 min.", "r²SCAN single point, 6 runs: from 47 s (11 atoms, 864 k-points) to 76 s (11 atoms, 1,209 k-points) on 16 vCPUs, summing to 6.2 min.", "Together these used 4.4 vCPU-hours.", "These runs were for 3 cuts of its faces together."]}}